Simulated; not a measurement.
{"formula": "Na2Ag3Zn", "space_group": "R-3m", "property": "electric field gradients and quadrupole couplings", "method": {"name": "r²SCAN", "program": "dft", "known_error": "In our tests on 74 crystals, 83 quadrupole couplings of various elements lay typically 10% from the measured ones, and within 25% four times in five, though small ones can be far off."}, "notes": ["The gradients are for atoms at rest. Vzz is the tensor's principal value of largest size. A coupling is the size of eQVzz/h, for the isotope's tabulated quadrupole moment Q (Stone, IAEA, INDC(NDS)-0833, 2021)."], "caution": "Some of these results are doubtful; see the notes after them.", "values": {"sites": {"Na": {"Vzz_1e21_V_per_m2": -0.07, "asymmetry": 0.0, "Vzz_axis": "along c (towards a neighbouring Na)", "isotope": "23Na", "quadrupole_coupling_size_MHz": 0.167, "highest_NQR_line_MHz": 0.084}, "Ag": {"Vzz_1e21_V_per_m2": -10.3, "asymmetry": 0.2}, "Zn": {"Vzz_1e21_V_per_m2": -6.13, "asymmetry": 0.0, "isotope": "67Zn", "quadrupole_coupling_size_MHz": 18.1, "highest_NQR_line_MHz": 5.43}}}, "structure": {"cell": {"a": 5.65, "c": 12.949}, "sites": [["Na", "6c", 0, 0, 0.3758], ["Ag", "9d", 0.5, 0, 0.5], ["Zn", "3a", 0, 0, 0]], "relaxed_in": "r²SCAN", "starting_structure": "a guess, made by putting other elements into another crystal's structure, and relaxing or resizing it with learned potentials"}, "ground_state": {"method": "r²SCAN", "program": "dft", "energy_above_hull_meV_per_atom": 0, "magnetic_order": "none"}, "notes_on_the_results": {"notes": ["At Na, a coarser mesh of k-points changes the gradient by 9%.", "At Ag and Zn, a coarser mesh of k-points may change the gradient by up to a quarter, or by 0.04 × 10²¹ V/m² where it is small.", "The remaining notes are on the crystal's structure and ground state.", "Learned potentials relaxed some other structures of this formula and put them higher, and DFT didn't calculate them, so one may still be lower."]}, "run_times": {"this_property": ["r²SCAN single point with electric field gradients (6 atoms, 15×15×15 k-mesh): 21 s on 16 vCPUs (Intel Xeon).", "r²SCAN single point with electric field gradients (6 atoms, 12×12×12 k-mesh): 32 s on 4 vCPUs (Intel Xeon).", "Together these used 7.7 vCPU-minutes."]}}